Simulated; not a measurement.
{"formula": "RbAu(SeO4)2", "space_group": "P-1", "property": "effective masses", "method": {"name": "r²SCAN without spin–orbit coupling or phonons, as the bare bands' conductivity masses, averaged over each edge's carriers at 300 K", "program": "The DFT code and BoltzTraP2 26.3.1"}, "notes": ["A carrier's mass is the harmonic mean over directions.", "The distance to the next band is the least at one k-point, among the states within 0.1 eV of the edge.", "Spin–orbit coupling on its heavy atoms can change the masses markedly.", "Coordinates of k are in the reciprocal axes of the conventional cell.", "The remaining notes are on the crystal's structure and ground state.", "In our tests on compounds of Rh, Ir, Pd, Pt or Au with oxygen or a halogen, the gap in r²SCAN was typically 30 to 50% narrower than HSE06's, which may itself be too wide."], "caution": "Some of these results are doubtful; see the notes after them.", "structure": {"cell": {"a": 4.341, "b": 5.238, "c": 9.202, "alpha": 75.28, "beta": 87.47, "gamma": 73.62}, "sites": [["Rb", "1a", 0, 0, 0], ["Au", "1g", 0, 0.5, 0.5], ["Se", "2i", 0.4452, 0.6242, 0.7356], ["O", "2i", 0.2026, 0.7381, 0.5775], ["O", "2i", 0.216, 0.6039, 0.3074], ["O", "2i", 0.3089, 0.4431, 0.8786], ["O", "2i", 0.5106, 0.8999, 0.7573]], "relaxed_in": "r²SCAN", "starting_structure": "a calculated one from the Alexandria database"}, "values": {"electron_mass_mₑ": 12, "electron_masses_by_direction_mₑ": {"at 28° from [11−1]": 6.7, "at 13° from [011]": 12, "at 32° from [1−11]": 37}, "electron_density_of_states_mass_mₑ": 12, "effective_density_of_conduction_states_at_300_K_per_cm3": 1e+21, "conduction_bottom_at": "near k = (0.22, 0.13, 0.41)", "distance_to_the_next_conduction_band_eV": 1.39, "hole_mass_mₑ": 3.4, "hole_masses_by_direction_mₑ": {"at 21° from a": 1.9, "at 9° from [10−1]": 4.0, "at 16° from the normal to the ac plane": 9.7}, "hole_density_of_states_mass_mₑ": 3.5, "effective_density_of_valence_states_at_300_K_per_cm3": 1.7e+20, "valence_top_at": "zone-boundary point k = (0.5, 0.5, 0)", "distance_to_the_next_valence_band_eV": 0.26}, "ground_state": {"method": "r²SCAN", "program": "dft", "energy_above_hull_meV_per_atom": 13, "magnetic_order": "none"}, "notes_on_the_results": {"notes": ["The remaining notes are on the crystal's structure and ground state.", "The crystal lies 13 meV per atom above another structure of this formula, a measured one (COD 1510266) in space group C2/m."], "on_the_method": {"known_error": "We have no test on bands as narrow as its electrons' and holes', whose masses depend strongly on the functional, and whose real carriers often hop as small polarons."}}, "run_times": {"this_property": ["r²SCAN single point with band energies, 5 runs (12 atoms, 48 k-points): from 8 s (bands at 90 k-points) to 21 s (bands at 320 k-points) on 16 vCPUs (Intel Xeon), summing to 59 s.", "r²SCAN single point with band energies (12 atoms, 48 k-points, bands at 1 k-point): 11 s on 4 vCPUs (Intel Xeon).", "BoltzTraP2, band interpolation and Boltzmann transport (12 atoms, 3 bands, 478 irreducible k-points): 13 s on 4 vCPUs (AMD EPYC).", "Together these used 17 vCPU-minutes."]}}